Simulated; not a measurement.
{"formula": "LaNiBi", "space_group": "F-43m", "property": "lattice thermal conductivity", "of": {"temperature_K": 600}, "method": {"name": "the phonons' Boltzmann equation with three-phonon, four-phonon and isotope scattering, and wave-like tunnelling between branches, on forces from r²SCAN", "program": "The DFT code, phono3py 4.13 and FourPhonon 1.3, with our own scripts for the force constants", "known_error": "In our test of r²SCAN near 300 K on 7 crystals with such strongly damped phonons, it was typically a factor of 1.4 from the measured value, and mostly too low."}, "notes": ["The crystal is taken as perfectly ordered, and any mixing of its elements on one kind of site, as in a solid solution, would usually lower the conductivity, and greatly if their masses differ widely.", "The conductivity is a mean over directions, for the perfect lattice as it is at 0 K, whether or not that survives to this temperature.", "The force constants were fitted to the forces in 78 randomly displaced supercells, with Born charges found by perturbation theory with r²SCAN.", "The strongest bonds set the cubic forces' share, which says little of a loosely held atom.", "The carriers' medians are weighted by the heat that each mode carries, and that of the free path needn't be the product of the other two. These medians follow whichever modes still carry the heat, so more scattering can raise them.", "Branches are counted from the lowest at each wavevector.", "The phonons' mesh has 4,913 wavevectors, and a listed mode's share of the heat is that of all its equivalent wavevectors together. The modes nearest Γ also stand for the longer waves that the mesh misses, so their shares, and those of the lowest frequencies, depend on the mesh. The four-phonon rates are sampled at random, so the lifetime and share of a mode that is scattered mostly that way can be far off.", "Tunnelling between branches is in the conductivity, and is left out of the shares of the heat and of the medians.", "Wavevectors q are in the reciprocal axes of the conventional cell.", "The vibrations are calculated without spin–orbit coupling, which can shift them with such heavy atoms.", "The remaining notes are on the crystal's structure and ground state.", "Without spin–orbit coupling, the gap in r²SCAN of a compound of Pb, Bi or Po can be far wider than the real one, as it is in PbTe and Bi₂Te₃.", "With spin–orbit coupling a gap in r²SCAN is usually too narrow, so it needn't be nearer the real one than the gap without."], "caution": "Some of these results are doubtful; see the notes after them.", "structure": {"cell": {"a": 6.705}, "sites": [["La", "4a", 0, 0, 0], ["Ni", "4c", 0.25, 0.25, 0.25], ["Bi", "4b", 0.5, 0.5, 0.5]], "relaxed_in": "r²SCAN", "starting_structure": "a calculated one from the Open Quantum Materials Database"}, "values": {"conductivity_W_per_m_K": 1.5, "isotopically_pure_conductivity_W_per_m_K": 1.5, "conductivity_in_100_nm_grains_W_per_m_K": 1.3, "frequency_below_which_heat_is_carried_in_100_nm_grains_cm-1": {"50%": 65, "90%": 91}, "percent_of_heat_by_the_lowest_three_branches_in_100_nm_grains": 90, "lattice_thermal_diffusivity_mm2_per_s": 0.91, "isochoric_heat_capacity_MJ_per_m3_K": 1.64, "heat_carriers": {"median_free_path_nm": 5.2, "median_speed_km_per_s": 2.2, "median_lifetime_ps": 2.5, "percent_of_heat_capacity_that_carries_half_the_heat": 3.9}, "frequency_below_which_heat_is_carried_cm-1": {"50%": 63, "90%": 90}, "percent_of_heat_by_frequency_cm-1": {"0 to 20": 7, "20 to 40": 17, "40 to 60": 20, "60 to 80": 34, "80 to 100": 13, "100 to 120": 1, "120 to 140": 7, "over 140": 1}, "percent_of_heat_by_branch": {"1": 20, "2": 34, "3": 37, "4": 1, "5": 0, "6": 1, "7 to 9": 7}, "modes_that_carry_the_most_heat": [{"branch": 3, "at": "q = (2/17, 0, 0)", "equivalent_wavevectors": 6, "frequency_cm-1": 25, "speed_km_per_s": 4.3, "lifetime_ps": 21, "percent_of_heat": 3.2}, {"branch": 3, "at": "q = (3/17, 1/17, 1/17)", "equivalent_wavevectors": 24, "frequency_cm-1": 39, "speed_km_per_s": 4.0, "lifetime_ps": 5.4, "percent_of_heat": 2.2}, {"branch": 2, "at": "q = (2/17, 2/17, 0)", "equivalent_wavevectors": 12, "frequency_cm-1": 23, "speed_km_per_s": 2.7, "lifetime_ps": 20, "percent_of_heat": 2.1}, {"branch": 1, "at": "q = (1/17, 1/17, 1/17)", "equivalent_wavevectors": 8, "frequency_cm-1": 13, "speed_km_per_s": 2.5, "lifetime_ps": 23, "percent_of_heat": 1.7}, {"branch": 2, "at": "q = (1/17, 1/17, 1/17)", "equivalent_wavevectors": 8, "frequency_cm-1": 13, "speed_km_per_s": 2.5, "lifetime_ps": 23, "percent_of_heat": 1.7}, {"branch": 3, "at": "q = (1/17, 1/17, 1/17)", "equivalent_wavevectors": 8, "frequency_cm-1": 18, "speed_km_per_s": 3.5, "lifetime_ps": 11, "percent_of_heat": 1.6}, {"branch": 3, "at": "q = (5/17, 3/17, 1/17)", "equivalent_wavevectors": 48, "frequency_cm-1": 64, "speed_km_per_s": 3.4, "lifetime_ps": 3.3, "percent_of_heat": 1.6}, {"branch": 2, "at": "q = (3/17, 3/17, 1/17)", "equivalent_wavevectors": 24, "frequency_cm-1": 35, "speed_km_per_s": 2.6, "lifetime_ps": 9.4, "percent_of_heat": 1.5}], "heat_capacity_weighted_anharmonic_linewidth_percent_of_frequency": 5.6, "that_linewidth_without_four_phonon_scattering_percent": 2.4, "cubic_forces_at_classical_thermal_displacements_percent_of_harmonic": 23, "four_phonon_percent_of_heat_carrying_phonons_scattering": 31, "tunnelling_percent_of_conductivity": 9}, "ground_state": {"method": "r²SCAN", "program": "dft", "energy_above_hull_meV_per_atom": 115, "magnetic_order": "none"}, "notes_on_the_results": {"notes": ["The conductivity would be 57% higher without four-phonon scattering, and unchanged in the relaxation-time approximation.", "Our own correction for the longest sound waves, which phono3py's mesh samples poorly, gives 4% of the conductivity.", "The grains' walls are taken to scatter every phonon. The conductivity in grains includes 0.13 W/(m K) of tunnelling, which was calculated again with the walls' scattering added to the modes' widths.", "Tunnelling isn't calculated again for the mean values without four-phonon scattering and with one isotope of each element, but is held at 0.13 W/(m K).", "By the fitted force constants, the lowest optical mode at Γ is 108 cm⁻¹, with 80% of its kinetic energy on Ni and 20% on Bi; and the lowest mode of the waves that double the cell, at X, is 59 cm⁻¹, moving the atoms mostly along the wavevector, with 68% of its kinetic energy on Bi and 32% on La. A mode can be low because its atoms are heavy, so these shares needn't show which atom is held most loosely.", "At 600 K its phonons are strongly damped. Heat then also shifts their frequencies, which is left out, and can change the value by a third or more.", "A separate calculation of its harmonic spectrum, by frozen waves, found no imaginary mode at its own wavevectors.", "The remaining notes are on the crystal's structure and ground state.", "Learned potentials relaxed some other structures of this formula and put them higher, and DFT didn't calculate them, so one may still be lower."]}, "run_times": {"this_property": ["Drawing of randomly displaced supercells: 1 s on 4 vCPUs (AMD EPYC).", "r²SCAN single point, 66 runs: from 17 s (18 atoms, 12 k-points) to 46 s (30 atoms, 12 k-points) on 4 vCPUs (AMD EPYC), summing to 32 min.", "r²SCAN single point, 16 runs: from 11 s (27 atoms, 16 k-points) to 30 s (30 atoms, 30 k-points) on 16 vCPUs (AMD EPYC), summing to 4.7 min.", "r²SCAN DFPT permittivity and Born charges with their ground state (3 atoms, 7×7×7 k-mesh, further k-points of its own for the field's response): 27 s on 4 vCPUs (AMD EPYC).", "phono3py and FourPhonon, phonon Boltzmann transport with three-phonon scattering and randomly sampled four-phonon processes, after a fit of force constants to given forces (3 atoms, 4,913 three-phonon q-points): 97 s on 16 vCPUs (AMD EPYC).", "Together these used 3.8 vCPU-hours."]}}